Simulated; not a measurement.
{"formula": "Cr2ZrSbO8", "space_group": "Cmmm", "property": "magnetocrystalline anisotropy and orbital moments", "method": {"name": "r²SCAN with spin–orbit coupling, by second variation with a local stand-in for r²SCAN's exchange–correlation kernel in the spins' response", "program": "dft", "known_error": "On 20 ferromagnetic metals in our tests, given their measured structures and orders, it had the measured easy direction for 15 and the anisotropy constant within a factor of two for 10, but another order can reverse its sign."}, "notes": ["The finest k-mesh has 2,048 points, with 82 empty bands and a smearing of 0.1 eV.", "An element's sites are numbered as they come in the structure.", "The remaining notes are on the crystal's structure and ground state.", "r²SCAN+U can choose the wrong magnetic order, or give one to a crystal that really has none."], "caution": "The crystal's structure or ground state is in some doubt; see the notes after the results.", "values": {"anisotropy_constant_MJ_per_m3": null}, "structure": {"cell": {"a": 6.519, "b": 6.518, "c": 6.215}, "sites": [["Cr", "4k", 0, 0, 0.25], ["Zr", "2b", 0.5, 0, 0], ["Sb", "2c", 0.5, 0, 0.5], ["O", "4g", 0.1821, 0, 0], ["O", "4h", 0.1932, 0, 0.5], ["O", "8n", 0, 0.2993, 0.2608]], "relaxed_in": "r²SCAN+U (U = 1 eV on Cr)", "starting_structure": "a calculated one from the Alexandria database"}, "ground_state": {"method": "r²SCAN+U", "program": "dft", "energy_above_hull_meV_per_atom": 90, "magnetic_order": "ferromagnetic"}, "notes_on_the_results": {"notes": ["None of the figures below is given as a value, since it is an oxide or a halide that comes out as a metal, which is often false and then spoils the anisotropy.", "Spin–orbit coupling is added to the collinear state by second variation. In r²SCAN the spin moments within atomic spheres are Cr 2.16, O1 −0.08, O2 −0.03 μB. This calculation leaves out the U, so its moments and gap differ from the ground state's. The net spin moment gives μ₀M = 0.44 T.", "The easiest direction comes out as b. Spins along c cost 0.0390 meV per magnetic atom more, and along a, the hardest, 0.0692. The barrier between the first two is K = 0.095 MJ/m³, to within about 0.008 from the k-points and their smearing.", "Orbital moments within atomic spheres, in second variation, with the spins along b and then along c, and positive where parallel to the atom's spin: Cr −0.038 and −0.032; O1 −0.001 and 0.002 μB.", "The remaining notes are on the crystal's structure and ground state.", "The ground state's Fermi level lies about 0.6 eV below a gap of about 1.3 eV, with 1 hole between them for every 12 atoms.", "The crystal comes out as a metal with its U, which suits insulators: a U favours moments, and an order of charges or orbitals that would open a gap can be missed."]}, "run_times": {"this_property": ["r²SCAN single point with force-theorem magnetic anisotropy, 2 runs (12 atoms, 256 k-points, spin-polarised): 25 s and 66 s (2,048-point k-mesh for the non-self-consistent bands) on 16 vCPUs (AMD EPYC).", "pymatgen, Ewald sums of magnetic dipoles: 1 s on 4 vCPUs (AMD EPYC).", "Together these used 24 vCPU-minutes."]}}